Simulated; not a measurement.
{"formula": "Mg2TiO4", "space_group": "P4_122", "property": "band gap under pressure", "method": {"name": "r²SCAN, from cells of slightly less and more volume with the shape and atoms relaxed, at 0 K", "program": "dft", "known_error": "In our tests of r²SCAN on nine mostly stiff crystals without moments, the gap's dE/d ln V was on average 1.0 eV from the measured one and its dE/dP 7 meV per GPa, though a soft crystal's error per GPa can be many times that."}, "notes": ["The remaining notes are on the crystal's structure and ground state.", "In a wide-gap oxide of Ti, V, Nb, Ta, Mo or W, the gap in r²SCAN is typically 0 to 15% below the measured edge of absorption, by our tests."], "structure": {"cell": {"a": 5.978, "c": 8.395}, "sites": [["Mg", "4a", 0, 0.2484, 0], ["Mg", "4c", 0.2521, 0.2521, 0.375], ["Ti", "4b", 0.5, 0.2365, 0], ["O", "8d", 0.0265, 0.2627, 0.7523], ["O", "8d", 0.2607, 0.4831, 0.9834]], "relaxed_in": "r²SCAN", "starting_structure": "a calculated one from the Materials Cloud three-dimensional crystals database, as copied in the data set Massive Atomic Diversity"}, "values": {"gap_slope_with_pressure_meV_per_GPa": 6.4, "gap_slope_with_log_volume_eV": -1.03, "least_direct_gap_slope_with_log_volume_eV": -1.03, "hydrostatic_bulk_modulus_GPa": 160}, "measured": ["Measured on Mg2TiO4 (cubic inverse spinel, Fd-3m): bulk modulus 152 GPa (ultrasonic measurements).", "Measured on Mg2TiO4 (alloy, Fd-3m): bulk modulus 175 GPa (synchrotron XRD in diamond-anvil cell to 14.9 GPa)."], "ground_state": {"method": "r²SCAN", "program": "dft", "energy_above_hull_meV_per_atom": 5, "band_gap_eV": 3.97, "magnetic_order": "none"}, "notes_on_the_results": {"notes": ["With 2% less and more volume (steps of 0.02 in ln V), and the shape and atoms relaxed, the pressure changes by +3.34 and −3.07 GPa, which is a bulk modulus of 160 GPa. Each 1% of volume changes a by 0.33% and c by 0.34%.", "The r²SCAN gap changes by +21 meV when squeezed and by −20 meV when stretched, so dE/d ln V is −1.03 eV and dE/dP is 6.4 meV per GPa.", "The gap stays direct, so the least direct gap has nearly the same slope."]}, "run_times": {"this_property": ["r²SCAN relaxation in a fixed cell, 5 runs (28 atoms, 150 k-points): from 28 s (1 step) to 92 s (5 steps) on 16 vCPUs, summing to 5.2 min.", "r²SCAN single point with band energies, 3 runs (28 atoms, 36 k-points, bands at 15 k-points): 33 to 34 s each on 4 vCPUs (AMD EPYC), summing to 1.7 min.", "Together these used 90 vCPU-minutes."]}}